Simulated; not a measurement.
{"formula": "CaMnF4", "space_group": "C2/c", "property": "magnetic ordering temperature, exchange couplings and magnons", "method": {"name": "r²SCAN+U (U = 1.7 eV on Mn) fit to collinear orders' energies, with a classical Monte Carlo", "program": "The DFT code and UppASD 6.0.2", "known_error": "On oxides and fluorides with a U it was mostly too low, and came within a quarter of the measured ordering temperature for 7 of 9 in our first test but only 1 of 11 in a second, where it gave 0.1 to 2 times the measured one, and it was far too high for a ferromagnetic iodide."}, "notes": ["These values belong to the calculated collinear order, which may well not be the real one, and another order would have others.", "The couplings are from the energies of collinear orders, with the relaxed crystal held. 16 runs were made, in cells of up to 24 atoms. The k-meshes have 32 to 75 points.", "The model leaves out anisotropy, which can hold a collinear order against a small gain.", "The Curie–Weiss temperature is much rougher than an ordering temperature, and can have the wrong sign where couplings compete.", "A coupling's neighbours are the number of such pairs that an atom of its first site has, on average.", "With the same couplings, quantum spins S would have mean-field and Curie–Weiss temperatures (S + 1)/S times as large as these classical ones.", "With a U the couplings and magnons may still be too strong. Classical spins order too low, which can hide that in the temperature.", "The remaining notes are on the crystal's structure and ground state.", "In our tests on five chlorides and bromides, the gap in r²SCAN with a U was up to 1.5 eV too narrow. We have tested no fluoride, whose gap may be several eV too narrow.", "r²SCAN+U can choose the wrong magnetic order, or give one to a crystal that really has none."], "caution": "Some of these results are doubtful; see the notes after them.", "values": {"curie_temperature_K": null, "mean_field_temperature_K": null, "curie_weiss_temperature_K": 5.0, "model_keeps_the_order": false, "magnon_bandwidth_meV": null, "mean_spins_with_what_they_induce_μB": {"Mn": 5.0}, "chief_couplings": [{"pair": "Mn–Mn", "distance_Å": 3.45, "neighbours": 2, "J_meV": 0.84}, {"pair": "Mn–Mn", "distance_Å": 4.24, "neighbours": 2, "J_meV": -0.09}, {"pair": "Mn–Mn", "distance_Å": 5.31, "neighbours": 2, "J_meV": -0.05}, {"pair": "Mn–Mn", "distance_Å": 5.43, "neighbours": 2, "J_meV": -0.04}, {"pair": "Mn–Mn", "distance_Å": 6.22, "neighbours": 2, "J_meV": 0.0}, {"pair": "Mn–Mn", "distance_Å": 6.55, "neighbours": 4, "J_meV": 0.01}, {"pair": "Mn–Mn", "distance_Å": 6.59, "neighbours": 2, "J_meV": -0.03}]}, "structure": {"cell": {"a": 7.224, "b": 10.935, "c": 5.306, "beta": 131.58}, "sites": [["Ca", "4e", 0, 0.1327, 0.25], ["Mn", "4e", 0, 0.6009, 0.25], ["F", "8f", 0.1707, 0.2797, 0.663], ["F", "8f", 0.2491, 0.4773, 0.2431]], "relaxed_in": "r²SCAN+U (U = 1.7 eV on Mn)", "starting_structure": "a calculated one from the Alexandria database"}, "ground_state": {"method": "r²SCAN+U", "program": "dft", "energy_above_hull_meV_per_atom": 12, "magnetic_order": "ferromagnetic", "kind_of_order_is_decided_in_this_method": false}, "notes_on_the_results": {"notes": ["They are fitted to E = −Σ J e·e over pairs of unit vectors, so a positive J favours parallel spins. There are 7 couplings, out to 6.6 Å, which take in those of longer bonds. The fit misses the energies by 0.00 meV per spin, where those energies span 1.9 meV per spin. One of the orders lies 0.22 meV per spin below the calculated order.", "All of one atom's couplings add up to: Mn +1.29 meV.", "Cooled in UppASD, the model ends in a spiral with a period of about 9.7 Å, 0.23 meV per spin below this order. That gain is 26.2% of the cooled state's energy. In that state the Mn–Mn pairs at 4.24 Å that are parallel in this order have a mean cosine of −0.65, and the Mn–Mn pairs at 5.43 Å that are parallel in this order have a mean cosine of −0.14.", "In a classical Monte Carlo (UppASD) the cooled state orders at 2.0 K, against 6.7 K in mean field. Since that state isn't the collinear order that was calculated, neither of its temperatures is given as a value.", "The remaining notes are on the crystal's structure and ground state.", "The magnetic order is undecided, since the lowest states are too close to rank with confidence.", "The gap depends on the order: in r²SCAN+U and on the same k-points, another state, with opposed spins and no net moment, has a gap that is 0.38 eV wider."]}, "run_times": {"this_property": ["r²SCAN+U single point, 2 runs (12 atoms, 75 k-points, spin-polarised): 13 to 16 s each on 4 vCPUs (AMD EPYC).", "r²SCAN+U single point, 14 runs (24 atoms, spin-polarised): from 5 s (36 k-points) to 20 s (45 k-points) on 16 vCPUs (AMD EPYC), summing to 2.3 min.", "UppASD, classical Heisenberg Monte Carlo temperature scan with the model's ground state (2 spins and 16 couplings per cell, supercells of some thousands of spins): 47 s on 16 vCPUs (AMD EPYC).", "Together these used 51 vCPU-minutes."]}}